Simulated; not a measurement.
{"formula": "Bi2O2IBr", "space_group": "P4mm", "property": "relaxed structure and formation energy", "method": {"name": "r²SCAN+rVV10", "program": "dft", "known_error": "On layered crystals in our tests, it missed measured formation enthalpies by 0.08 eV per atom and volumes by 1.9% on average. Its competing phases and elements may have used any of our builds. Put on one zero, their energies agreed within 0.13 meV per atom in nine of ten, but about one magnetic run in fifty ended in another state."}, "notes": ["The values with spin–orbit coupling rest on a further run, with no atom moved. All the others leave it out. In our tests on four compounds of Pb, formation energies lay 0.12 eV per atom below measured enthalpies on average without the coupling, and 0.03 below with it.", "The hull is built from a list of measured and predicted phases of these elements, in the same method. Most of those were relaxed by a learned potential and then loosely by DFT, which in a few left the potential's cell as it was.", "Without spin–orbit coupling, which lowers free atoms of Tl, Pb, Bi and Po, the cohesive energy is too high.", "A label such as Bi1 counts that element's sites, in the structure's order.", "Our list of phases has no other structure of this formula, so none was compared.", "The gap in r²SCAN+rVV10 is typically 20 to 30% too narrow, by our tests.", "With spin–orbit coupling a gap in r²SCAN+rVV10 is usually too narrow, so it needn't be nearer the real one than the gap without."], "structure": {"cell": {"a": 3.953, "c": 8.73}, "sites": [["Bi", "1a", 0, 0, 0], ["Bi", "1b", 0.5, 0.5, 0.2823], ["O", "2c", 0.5, 0, 0.1408], ["I", "1a", 0, 0, 0.4939], ["Br", "1b", 0.5, 0.5, 0.8224]], "relaxed_in": "r²SCAN+rVV10", "before_relaxation": {"source": "a calculated one, made by putting other elements into a structure from the Materials Project or the Crystallography Open Database and relaxing it with the learned potential PET-OMat", "space_group": "P4mm", "cell": {"a": 3.983, "c": 9.561}, "sites": [["Bi", "1a", 0, 0, 0], ["Bi", "1b", 0.5, 0.5, 0.2629], ["O", "2c", 0.5, 0, 0.1307], ["I", "1a", 0, 0, 0.4607], ["Br", "1b", 0.5, 0.5, 0.8309]]}}, "values": {"formation_energy_eV_per_atom": -1.192, "energy_above_hull_meV_per_atom": 4, "cohesive_energy_eV_per_atom": 3.48, "band_gap_eV": 1.85, "gap_is_direct": false, "least_direct_gap_eV": 2.32, "density_g_per_cm3": 7.99, "volume_Å3_per_atom": 22.74, "magnetic_order": "none", "formation_energy_with_spin_orbit_eV_per_atom": -1.036, "band_gap_with_spin_orbit_eV": 1.43, "least_direct_gap_with_spin_orbit_eV": 1.67, "dimensions_of_bonding": 2, "is_polar": true, "nearest_neighbours_Å": {"Bi–O": 2.33, "Bi–Br": 3.2, "Bi–I": 3.35}, "neighbours": {"Bi1": "4 O at 2.33 Å and 4 Br at 3.20 Å [BiO₄Br₄ square antiprism]", "Bi2": "4 O at 2.33 Å and 4 I at 3.35 Å [BiO₄I₄ square antiprism]", "O": "4 Bi at 2.33 Å", "I": "4 Bi at 3.35 Å", "Br": "4 Bi at 3.20 Å"}, "shortest_distances_of_other_pairs_Å": {"Bi–Bi": 3.73}, "lowest_mixture_of_other_formulas": [{"formula": "BiOBr", "space_group": "P4/nmm", "share_of_atoms": 0.5, "formation_energy_eV_per_atom": -1.293, "structure_is_from": "the Materials Project"}, {"formula": "BiOI", "space_group": "P4/nmm", "share_of_atoms": 0.5, "formation_energy_eV_per_atom": -1.098, "structure_is_from": "the Materials Project"}], "energy_above_that_mixture_meV_per_atom": 4}, "measured": ["Measured on Bi2IBrO2 (alloy, P4/nmm): band gap 1.81 eV (diffuse-reflectance absorption edge).", "Measured on Bi2BrIO2 (alloy, P4/nmm): band gap 1.86 eV (optical absorption edge)."], "notes_on_the_results": {"notes": ["DFT reaches this structure both by itself and after a learned potential has taken the relaxation's first steps. No distortion of lower symmetry was looked for, except any that an order of spins or orbitals brings, so the crystal may be unstable against one.", "Through its 4 O and 4 Br, Bi1 shares faces with 4 Bi, edges with 4 Bi, and corners with 4 Bi. Through its 4 O and 4 I, Bi2 shares faces with 4 Bi, edges with 4 Bi, and corners with 4 Bi.", "The strongest bonds, judged by their lengths, form layers, and the shortest contact between those is I–Br at 4.01 Å.", "The formation energy is relative to rhombohedral Bi, O₂ molecules, solid I₂ and solid Br₂.", "No moments survive from a start with parallel spins.", "The band gap is indirect, from X to Z. The least direct gap lies at Z."]}, "run_times": {"relaxation_and_ground_state": ["The learned potential PET-MAD, first guess at the structure, which DFT may not use (6 atoms): 11 s on 4 vCPUs (AMD EPYC).", "r²SCAN+rVV10 single point, 3 runs (6 atoms): from 5 s (75 k-points) to 9 s (64 k-points, spin-polarised) on 4 vCPUs (AMD EPYC), summing to 22 s.", "r²SCAN+rVV10 relaxation, 4 runs (6 atoms): from 10 s (36 k-points, 6 steps) to 18 s (294 k-points, 4 steps) on 4 vCPUs (AMD EPYC), summing to 51 s.", "r²SCAN+rVV10 single point with band energies, 2 runs (6 atoms, 64 k-points): 7 s (bands at 14 k-points) and 14 s (bands at 65 k-points) on 4 vCPUs (AMD EPYC).", "r²SCAN+rVV10+SOC single point with band energies (6 atoms, 75 k-points, bands at 12 k-points): 11 s on 4 vCPUs (AMD EPYC).", "r²SCAN+rVV10+SOC single point with band energies (6 atoms, 75 k-points, with a search for the band edges over many further k-points): 4 s on 16 vCPUs (AMD EPYC).", "Together these used 8.8 vCPU-minutes."]}}